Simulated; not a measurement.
{"formula": "W2Ru5ZnB2", "space_group": "P4/mbm", "property": "electric field gradients and quadrupole couplings", "method": {"name": "r²SCAN", "program": "dft", "known_error": "In our tests on 74 crystals, 83 quadrupole couplings of various elements lay typically 10% from the measured ones, and within 25% four times in five, though small ones can be far off."}, "notes": ["The gradients are for atoms at rest. Vzz is the tensor's principal value of largest size. A coupling is the size of eQVzz/h, for the isotope's tabulated quadrupole moment Q (Stone, IAEA, INDC(NDS)-0833, 2021). A site's number counts its element's sites in the structure's order.", "Spin–orbit coupling is left out, which can move the gradients at and beside W. In our tests it moved some heavy elements' by next to nothing, and Bi's in Bi₂Se₃ by over half.", "We haven't compared a gradient at W with measurement, so the known error doesn't cover it."], "caution": "Some of these results are doubtful; see the notes after them.", "values": {"sites": {"W": {"Vzz_1e21_V_per_m2": -17.1, "asymmetry": 0.78}, "Ru1": {"Vzz_1e21_V_per_m2": 1.8, "asymmetry": 0.95, "isotope": "101Ru", "quadrupole_coupling_size_MHz": 20.0, "highest_NQR_line_MHz": 5.32}, "Ru2": {"Vzz_1e21_V_per_m2": 2.69, "asymmetry": 0.41, "isotope": "101Ru", "quadrupole_coupling_size_MHz": 29.9, "highest_NQR_line_MHz": 8.69}, "Zn": {"Vzz_1e21_V_per_m2": -0.34, "asymmetry": 0.0, "isotope": "67Zn", "quadrupole_coupling_size_MHz": 1.02, "highest_NQR_line_MHz": 0.305}, "B": {"Vzz_1e21_V_per_m2": 0.37, "asymmetry": 0.56, "Vzz_axis": "at right angles to c", "isotope": "11B", "quadrupole_coupling_size_MHz": 0.367, "highest_NQR_line_MHz": 0.193}}}, "structure": {"cell": {"a": 9.235, "c": 2.896}, "sites": [["W", "4g", 0.1785, 0.6785, 0], ["Ru", "2c", 0, 0.5, 0.5], ["Ru", "8j", 0.0684, 0.2166, 0.5], ["Zn", "2a", 0, 0, 0], ["B", "4g", 0.3738, 0.8738, 0]], "relaxed_in": "r²SCAN", "starting_structure": "a calculated one from the Alexandria database"}, "ground_state": {"method": "r²SCAN", "program": "dft", "energy_above_hull_meV_per_atom": 0, "magnetic_order": "none"}, "notes_on_the_results": {"notes": ["By Löwdin's projections, B's p orbital along the axis of Vzz holds 0.89 electrons, and the two across it 0.88 each on average. These counts move charge from anions to cations, so they compare only between sites with like neighbours, and to about 0.03 electron. In our tests an imbalance of under 0.2 electron followed the gradient poorly.", "At W, Ru1, Ru2 and Zn, a coarser mesh of k-points may change the gradient by up to a quarter, or by 0.04 × 10²¹ V/m² where it is small.", "Where the asymmetry is near 1, Vzz's sign and axis say little."]}, "run_times": {"this_property": ["r²SCAN single point with electric field gradients, 2 runs (20 atoms): 12 s (352 k-points) and 20 s (750 k-points) on 16 vCPUs (AMD EPYC).", "r²SCAN single point (20 atoms, 352 k-points): 18 s on 16 vCPUs (AMD EPYC).", "Together these used 13 vCPU-minutes."]}}